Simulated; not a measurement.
{"formula": "AgZnNiF6", "space_group": "C2/c", "property": "infrared spectrum", "method": {"name": "r²SCAN+U (U = 2.4 eV on Ni), from the harmonic vibrations at Γ and the Born charges, with those charges from Berry phases, and with the electronic permittivity in HSE06", "program": "dft", "known_error": "In our tests of r²SCAN on 200 measured infrared and Raman lines of 41 crystals, half of the frequencies were within 1.6% and nine in ten within 7%, soft ones worst, but no intensity was compared with a measurement; none of those tests was on a magnet."}, "notes": ["In our tests HSE06's electronic permittivity was 5% below the measured one in MnO, and 7 to 25% below PBEsol+U's in four oxides.", "By symmetry, the optical modes are 11Ag + 13Bg, seen in Raman spectra alone; and 13Au + 14Bu, seen in infrared spectra alone.", "Only a few kinds of bond are examined in naming a mode's motion, so it may also stretch others.", "The lines are at their harmonic, transverse frequencies. Stability away from Γ wasn't calculated. Intensities are areas, averaged over directions and for a mole of the formula as it's written. A relative one has the largest as 100, and is null where symmetry forbids the line. Brackets give the direction of the field that is absorbed. Only the main shares of the kinetic energy are given.", "The remaining notes are on the crystal's structure and ground state.", "r²SCAN+U can choose the wrong magnetic order, or give one to a crystal that really has none."], "caution": "Some of these results are doubtful; see the notes after them.", "values": {"infrared_active_lines": 27, "strongest_line_cm-1": 402, "its_intensity_km_per_mol": 495, "total_intensity_km_per_mol": 2071, "highest_polar_longitudinal_frequency_cm-1": 513, "lines": [{"frequency_cm-1": 74, "symmetry": "Bg", "relative_intensity": null, "raman_active": true, "kinetic_energy": "F 48%, Zn 31%, Ni 21%"}, {"frequency_cm-1": 81, "symmetry": "Ag", "relative_intensity": null, "raman_active": true, "kinetic_energy": "F 45%, Zn 28%, Ni 27%"}, {"frequency_cm-1": 94, "symmetry": "Bu (⊥ b)", "relative_intensity": 2, "raman_active": false, "kinetic_energy": "Ag 79%, F 19%"}, {"frequency_cm-1": 104, "symmetry": "Au (∥ b)", "relative_intensity": 0, "raman_active": false, "kinetic_energy": "Ag 77%, F 19%"}, {"frequency_cm-1": 106, "symmetry": "Bg", "relative_intensity": null, "raman_active": true, "kinetic_energy": "F 47%, Zn 44%"}, {"frequency_cm-1": 117, "symmetry": "Bu (⊥ b)", "relative_intensity": 9, "raman_active": false, "kinetic_energy": "F 44%, Zn 24%, Ag 16%"}, {"frequency_cm-1": 121, "symmetry": "Bg", "relative_intensity": null, "raman_active": true, "kinetic_energy": "Ni 44%, Zn 34%, F 23%"}, {"frequency_cm-1": 125, "symmetry": "Au (∥ b)", "relative_intensity": 3, "raman_active": false, "kinetic_energy": "Ag 51%, F 41%"}, {"frequency_cm-1": 130, "symmetry": "Bu (⊥ b)", "relative_intensity": 0, "raman_active": false, "kinetic_energy": "F 60%"}, {"frequency_cm-1": 138, "symmetry": "Bu (⊥ b)", "relative_intensity": 2, "raman_active": false, "kinetic_energy": "F 43%, Ag 32%, Zn 21%"}, {"frequency_cm-1": 142, "symmetry": "Ag", "relative_intensity": null, "raman_active": true, "kinetic_energy": "F 93%"}, {"frequency_cm-1": 148, "symmetry": "Au (∥ b)", "relative_intensity": 0, "raman_active": false, "kinetic_energy": "Ag 59%, F 33%"}, {"frequency_cm-1": 154, "symmetry": "Bg", "relative_intensity": null, "raman_active": true, "kinetic_energy": "F 91%"}, {"frequency_cm-1": 170, "symmetry": "Bu (⊥ b)", "relative_intensity": 1, "raman_active": false, "kinetic_energy": "Zn 41%, Ag 36%, F 22%"}, {"frequency_cm-1": 175, "symmetry": "Au (∥ b)", "relative_intensity": 8, "raman_active": false, "kinetic_energy": "F 46%, Ag 39%"}, {"frequency_cm-1": 193, "symmetry": "Bg", "relative_intensity": null, "raman_active": true, "kinetic_energy": "F 81%, Zn 17%"}, {"frequency_cm-1": 197, "symmetry": "Au (∥ b)", "relative_intensity": 20, "raman_active": false, "kinetic_energy": "F 62%, Zn 27%"}, {"frequency_cm-1": 201, "symmetry": "Bu (⊥ b)", "relative_intensity": 10, "raman_active": false, "kinetic_energy": "F 87%"}, {"frequency_cm-1": 206, "symmetry": "Ag", "relative_intensity": null, "raman_active": true, "kinetic_energy": "F 58%, Zn 41%"}, {"frequency_cm-1": 216, "symmetry": "Au (∥ b)", "relative_intensity": 0, "raman_active": false, "kinetic_energy": "F 94%"}, {"frequency_cm-1": 221, "symmetry": "Bg", "relative_intensity": null, "raman_active": true, "kinetic_energy": "F 71%, Ni 24%"}, {"frequency_cm-1": 223, "symmetry": "Ag", "relative_intensity": null, "raman_active": true, "kinetic_energy": "F 81%"}, {"frequency_cm-1": 231, "symmetry": "Bu (⊥ b)", "relative_intensity": 2, "raman_active": false, "kinetic_energy": "F 40%, Ni 33%, Ag 20%"}, {"frequency_cm-1": 238, "symmetry": "Au (∥ b)", "relative_intensity": 3, "raman_active": false, "kinetic_energy": "F 35%, Zn 30%, Ni 25%"}, {"frequency_cm-1": 239, "symmetry": "Bg", "relative_intensity": null, "raman_active": true, "kinetic_energy": "F 94%", "motion": "stretches Zn–F"}, {"frequency_cm-1": 241, "symmetry": "Ag", "relative_intensity": null, "raman_active": true, "kinetic_energy": "F 66%, Ni 23%"}, {"frequency_cm-1": 246, "symmetry": "Bu (⊥ b)", "relative_intensity": 4, "raman_active": false, "kinetic_energy": "F 46%, Ni 31%, Zn 16%"}, {"frequency_cm-1": 253, "symmetry": "Bg", "relative_intensity": null, "raman_active": true, "kinetic_energy": "F 39%, Ni 37%, Zn 23%"}, {"frequency_cm-1": 270, "symmetry": "Ag", "relative_intensity": null, "raman_active": true, "kinetic_energy": "F 100%", "motion": "stretches Zn–F"}, {"frequency_cm-1": 275, "symmetry": "Au (∥ b)", "relative_intensity": 5, "raman_active": false, "kinetic_energy": "F 95%", "motion": "stretches Zn–F"}, {"frequency_cm-1": 289, "symmetry": "Bu (⊥ b)", "relative_intensity": 10, "raman_active": false, "kinetic_energy": "F 75%"}, {"frequency_cm-1": 302, "symmetry": "Bg", "relative_intensity": null, "raman_active": true, "kinetic_energy": "F 97%", "motion": "stretches Ni–F"}, {"frequency_cm-1": 317, "symmetry": "Bu (⊥ b)", "relative_intensity": 17, "raman_active": false, "kinetic_energy": "F 79%, Ni 16%", "motion": "stretches Zn–F and Ni–F"}, {"frequency_cm-1": 319, "symmetry": "Ag", "relative_intensity": null, "raman_active": true, "kinetic_energy": "F 97%", "motion": "stretches Ni–F"}, {"frequency_cm-1": 323, "symmetry": "Bg", "relative_intensity": null, "raman_active": true, "kinetic_energy": "F 79%, Ni 18%", "motion": "stretches Ni–F and Zn–F"}, {"frequency_cm-1": 330, "symmetry": "Ag", "relative_intensity": null, "raman_active": true, "kinetic_energy": "F 89%", "motion": "stretches Zn–F"}, {"frequency_cm-1": 331, "symmetry": "Au (∥ b)", "relative_intensity": 13, "raman_active": false, "kinetic_energy": "F 90%", "motion": "stretches Zn–F and Ni–F"}, {"frequency_cm-1": 364, "symmetry": "Bu (⊥ b)", "relative_intensity": 41, "raman_active": false, "kinetic_energy": "F 90%"}, {"frequency_cm-1": 380, "symmetry": "Au (∥ b)", "relative_intensity": 63, "raman_active": false, "kinetic_energy": "F 74%, Ni 21%", "motion": "stretches Ni–F"}, {"frequency_cm-1": 387, "symmetry": "Ag", "relative_intensity": null, "raman_active": true, "kinetic_energy": "F 88%", "motion": "stretches Ni–F"}, {"frequency_cm-1": 399, "symmetry": "Bg", "relative_intensity": null, "raman_active": true, "kinetic_energy": "F 77%, Ni 19%", "motion": "stretches Ni–F"}, {"frequency_cm-1": 402, "symmetry": "Bu (⊥ b)", "relative_intensity": 100, "raman_active": false, "kinetic_energy": "F 70%, Ni 21%", "motion": "stretches Ni–F"}, {"frequency_cm-1": 407, "symmetry": "Au (∥ b)", "relative_intensity": 8, "raman_active": false, "kinetic_energy": "F 99%"}, {"frequency_cm-1": 411, "symmetry": "Bu (⊥ b)", "relative_intensity": 93, "raman_active": false, "kinetic_energy": "F 75%", "motion": "stretches Ni–F and Zn–F"}, {"frequency_cm-1": 419, "symmetry": "Ag", "relative_intensity": null, "raman_active": true, "kinetic_energy": "F 83%, Ni 17%", "motion": "stretches Ni–F"}, {"frequency_cm-1": 437, "symmetry": "Bg", "relative_intensity": null, "raman_active": true, "kinetic_energy": "F 84%", "motion": "stretches Zn–F and Ni–F"}, {"frequency_cm-1": 440, "symmetry": "Au (∥ b)", "relative_intensity": 1, "raman_active": false, "kinetic_energy": "F 87%", "motion": "stretches Ni–F"}, {"frequency_cm-1": 454, "symmetry": "Ag", "relative_intensity": null, "raman_active": true, "kinetic_energy": "F 100%"}, {"frequency_cm-1": 455, "symmetry": "Bu (⊥ b)", "relative_intensity": 0, "raman_active": false, "kinetic_energy": "F 83%", "motion": "stretches Zn–F"}, {"frequency_cm-1": 461, "symmetry": "Bg", "relative_intensity": null, "raman_active": true, "kinetic_energy": "F 68%, Ni 16%, Zn 16%", "motion": "stretches Zn–F and Ni–F"}, {"frequency_cm-1": 476, "symmetry": "Au (∥ b)", "relative_intensity": 1, "raman_active": false, "kinetic_energy": "F 92%"}]}, "structure": {"cell": {"a": 5.152, "b": 9.213, "c": 9.528, "beta": 91.56}, "sites": [["Ag", "4a", 0, 0, 0], ["Zn", "4e", 0, 0.3167, 0.25], ["Ni", "4e", 0, 0.6482, 0.25], ["F", "8f", 0.1596, 0.4864, 0.363], ["F", "8f", 0.1832, 0.1534, 0.3682], ["F", "8f", 0.1872, 0.2013, 0.8585]], "relaxed_in": "r²SCAN+U (U = 2.4 eV on Ni)", "starting_structure": "a calculated one from the Alexandria database"}, "ground_state": {"method": "r²SCAN+U", "program": "dft", "energy_above_hull_meV_per_atom": 32, "magnetic_order": "ferrimagnetic", "kind_of_order_is_decided_in_this_method": false}, "notes_on_the_results": {"notes": ["The second strongest line, at 411 cm⁻¹, is 93% as strong as the strongest, so a small error could make them change places.", "The Born charges, as means over directions and each element's atoms, are 2.27 for Ag, 2.37 for Zn, 2.16 for Ni and −1.13 for F. A line's dipole needn't follow from the mean Born charges, since their principal values run from 1.61 to 2.74 for Ag and from −1.96 to −0.56 for F.", "The remaining notes are on the crystal's structure and ground state.", "The crystal's relaxation began in space group P-31c with 18 atoms in the primitive cell, and didn't keep that symmetry.", "The magnetic order is undecided, since the lowest states are too close to rank with confidence.", "The gap depends on the order: in r²SCAN+U and on the same k-points, another state, with opposed spins and no net moment, has a gap that is 0.15 eV wider.", "The crystal has moments on Ag, which has no U, and in our tests on such compounds the gap in r²SCAN+U was typically a third of HSE06's."]}, "run_times": {"this_property": ["r²SCAN+U finite-difference Γ-point phonons with their ground state (18 atoms, 160 k-points, spin-polarised): 9.4 min on 16 vCPUs (AMD EPYC).", "r²SCAN+U single point with Berry-phase polarisation, 28 runs (18 atoms, 196 k-points, spin-polarised): 19 to 53 s each on 16 vCPUs (AMD EPYC), summing to 21 min.", "HSE06 single point (18 atoms, 40 k-points, spin-polarised): 46 s on 16 vCPUs (AMD EPYC).", "HSE06 DFPT permittivity and Born charges with their ground state (18 atoms, 40 k-points, spin-polarised): 8.2 h on 32 vCPUs (AMD EPYC).", "Together these used 270 vCPU-hours."]}}